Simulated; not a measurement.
{"formula": "NaGaSiO4", "space_group": "P6_3", "property": "large polarons", "method": {"name": "r²SCAN, by Fröhlich's model and Feynman's solution of it, from the band masses, the Born charges and the vibrations at Γ", "program": "dft", "known_error": "In our tests on six simple semiconductors and halides, the electrons' coupling lay within 20% of the value that follows from measurements in five (listed by Devreese, arXiv:cond-mat/0004497) and was half of it in CuCl (whose measured phonon we took from memory), and holes, edges of d or f bands and compounds of Pb, Bi or Po weren't tested."}, "notes": ["Masses are in electron masses, at the polar phonons' energy from each band edge, and α is the Fröhlich coupling. The model leaves out short-range forces, which can trap a carrier whatever its α.", "The remaining notes are on the crystal's structure and ground state.", "The gap in r²SCAN is typically 20 to 30% too narrow, by our tests."], "structure": {"cell": {"a": 8.723, "c": 8.241}, "sites": [["Na", "2a", 0, 0, 0], ["Na", "2b", "1/3", "2/3", 0.0095], ["Na", "2b", "1/3", "2/3", 0.5866], ["Ga", "6c", 0.0288, 0.343, 0.3234], ["Si", "6c", 0.0257, 0.342, 0.7085], ["O", "6c", 0.0881, 0.5345, 0.7914], ["O", "6c", 0.1048, 0.2376, 0.8111], ["O", "6c", 0.1171, 0.3811, 0.5296], ["O", "6c", 0.1885, 0.7785, 0.1921]], "relaxed_in": "r²SCAN", "starting_structure": "a calculated one from the Materials Project"}, "values": {"electron_frohlich_coupling": 2.67, "electron_polaron_binding_meV": 156, "electron_polaron_mass_m_e": 0.8, "hole_frohlich_coupling": 14.5, "hole_polaron_binding_meV": null, "hole_polaron_mass_m_e": null, "mean_longitudinal_polar_phonon_meV": 56}, "ground_state": {"method": "r²SCAN", "program": "dft", "energy_above_hull_meV_per_atom": 0, "magnetic_order": "none"}, "notes_on_the_results": {"notes": ["ε∞ is 2.57 and ε₀ is 6.60, and 1/ε∞ − 1/ε₀, as a mean over directions, is 0.238. The longitudinal polar modes that screen most lie between 19 and 129 meV. One mean stands for them only roughly.", "Electrons, at Γ: the conductivity mass is 0.46, and α uses ⟨√m⟩² = 0.46. Summed over the polar modes, α is 2.67, and with a mean phonon of 56 meV the length √(ħ/2mω) is 12.1 Å. The polaron is bound by 156 meV, and its mass is 0.80.", "Holes, at Γ: the conductivity mass is 17, and α uses ⟨√m⟩² = 14. Summed over the polar modes, α is 14.51, and with a mean phonon of 56 meV the length √(ħ/2mω) is 2.2 Å. The polaron is bound by 1420 meV, and its mass is 19000. With the band's anisotropy, the coupling adds to the polaron's mass, to first order, as α = 20.34 would in a round band. By direction and band, the masses run from about 1.8 to 29 or more, so one mass stands for them only roughly. The polaron's binding and mass count as no value, since so strongly coupled a carrier may well trap itself and hop, which a large polaron's model doesn't describe. Many carriers would lie further from the edge than the band was followed, so the conductivity mass and the polaron's mass are rough.", "Each band within 0.12 eV of an edge is calculated out to 0.4 Å⁻¹ from it, and interpolated smoothly between the calculated directions. The conductivity mass is from the carriers' mean squared speed in those bands, by Boltzmann's weights. Their kT is set to two fifths of the phonons' energy, so that a parabolic band's current would be carried at that energy.", "For the coupling and the range of masses, a band is taken as a parabola in each direction, which understates α and the polaron's mass where it flattens further out. Where it doesn't reach the phonons' energy, the parabola is fitted where it comes nearest to that, and is rough. In the coupling, a split-off band counts by its Boltzmann factor at 300 K, or is left out if it's over 0.04 eV away and flat in some direction. A polaron's mass is the conductivity mass times the factor that Feynman's whole solution gives for the ellipsoid that best fits its band."]}, "run_times": {"this_property": ["r²SCAN DFPT Γ-point phonons, permittivity and Born charges with their ground state (42 atoms, 3×3×3 k-mesh, further k-points of its own for the field's response): 2.0 min on 16 vCPUs (AMD EPYC).", "r²SCAN single point with band energies (42 atoms, 3×3×3 k-mesh, bands at 49 k-points): 39 s on 16 vCPUs (AMD EPYC).", "Together these used 42 vCPU-minutes."]}}